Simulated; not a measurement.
{"formula": "Sc4HfAu5", "space_group": "P4/mmm", "property": "magnetic ordering temperature, exchange couplings and magnons", "method": {"name": "r²SCAN linear response, with a classical Monte Carlo", "program": "The DFT code and UppASD 6.0.2"}, "notes": ["The spins are turned slightly, with all the electrons free to relax, and the energy is mapped on E = −Σ J e·e over pairs of unit vectors, so a positive J favours parallel spins.", "The Curie–Weiss temperature is much rougher than an ordering temperature, and can have the wrong sign where couplings compete.", "A coupling's neighbours are the number of such pairs that an atom of its first site has, on average.", "The values leave out spin–orbit coupling."], "caution": "Some of these results are doubtful; see the notes after them.", "structure": {"cell": {"a": 3.368, "c": 17.083}, "sites": [["Sc", "2g", 0, 0, 0.2013], ["Sc", "2g", 0, 0, 0.4004], ["Hf", "1a", 0, 0, 0], ["Au", "1d", 0.5, 0.5, 0.5], ["Au", "2h", 0.5, 0.5, 0.1008], ["Au", "2h", 0.5, 0.5, 0.3008]], "relaxed_in": "r²SCAN", "starting_structure": "a calculated one from the Alexandria database"}, "values": {"curie_temperature_K": 107, "mean_field_temperature_K": 245, "curie_weiss_temperature_K": 245, "model_keeps_the_order": true, "magnon_bandwidth_meV": 319, "mean_spins_with_what_they_induce_μB": {"Hf": 0.71}, "chief_couplings": [{"pair": "Hf–Hf", "distance_Å": 3.37, "neighbours": 4, "J_meV": 15.9}, {"pair": "Hf–Hf", "distance_Å": 4.76, "neighbours": 4, "J_meV": 1.2}, {"pair": "Hf–Hf", "distance_Å": 7.53, "neighbours": 8, "J_meV": -0.36}, {"pair": "Hf–Hf", "distance_Å": 10.1, "neighbours": 4, "J_meV": -1.7}, {"pair": "Hf–Hf", "distance_Å": 17.73, "neighbours": 8, "J_meV": 0.08}]}, "ground_state": {"method": "r²SCAN", "program": "dft", "energy_above_hull_meV_per_atom": 36, "magnetic_order": "ferromagnetic", "kind_of_order_is_decided_in_this_method": false}, "notes_on_the_results": {"notes": ["In this calculation it is a metal.", "All of one atom's couplings add up to: Hf +63.4 meV. The model fades them out between 12 and 24 Å, and each sum is of the faded ones, though the chief couplings are given whole.", "In the model this order is stable against every small turn, so no spiral, canting or other order lies lower.", "Moments this small change their size as they turn, which the model leaves out, so the temperatures may be wrong by a factor of two or more.", "The magnons are from linear spin-wave theory without anisotropy, and the stiffness D of ħω = Dq² is 254 meV Å², the geometric mean of three principal values that run from 170 to 310. That is an exchange stiffness A of 0.37 pJ/m. But the long waves depend too much on distant couplings for that to be given as a value. The higher magnons would be broadened by the electrons' spin flips. The model holds these small moments at a fixed size, so its magnons may be far off.", "The response is on a k-mesh of 675 points, with a smearing of 0.1 eV.", "A metal's distant couplings converge slowly. In our test on 142 metals of up to 16 atoms, by the force theorem, a k-mesh 1.5 times as fine, with the couplings faded out by 36 Å, changed the mean-field temperature by a median 1%. It changed those stiffnesses and magnon speeds that we would give as values by a median 3%, and one in ten by over 14%, and it reversed the order's stability against small turns in 9 of the metals.", "The remaining notes are on the crystal's structure and ground state.", "The magnetic order is undecided, since the lowest states are too close to rank with confidence. DFT often gives a metal weak moments that the real one lacks, so this one's may not be real."]}, "run_times": {"this_property": ["r²SCAN single point (10 atoms, 72 k-points, spin-polarised, light settings): 11 s on 4 vCPUs (AMD EPYC).", "r²SCAN single point with exchange couplings (10 atoms, 675 k-points, spin-polarised): 2.1 min on 16 vCPUs (Intel Xeon).", "UppASD, classical Heisenberg Monte Carlo temperature scan with the model's ground state and spin waves (1 spin and 161 couplings per cell, supercells of some thousands of spins): 2.7 min on 2 vCPUs (AMD EPYC).", "Together these used 40 vCPU-minutes."]}}